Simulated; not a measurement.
{"formula": "Ag3Sb", "space_group": "Pmmn", "property": "Seebeck coefficient against doping and temperature", "of": {"carriers": "holes"}, "method": {"name": "Boltzmann equation at a constant relaxation time, on r²SCAN's bands with spin–orbit coupling", "program": "The DFT code and BoltzTraP2 26.3.1", "known_error": "In our tests on six undoped semimetals at 300 K, it had the wrong sign in four, and missed the measured coefficients by 9 to 177 μV/K. In later tests with the DFT code on ScAs and WSi₂, whose bands overlap by over 1 eV, it had the right signs, and missed their small coefficients by up to 7 μV/K. Our only test on a doped crystal whose bands overlap by over 0.1 eV in r²SCAN was Cu₃SbSe₄, which is really a semiconductor, and there it missed measured coefficients by up to 340 μV/K."}, "notes": ["Each mass is that of one parabolic band with as many holes and the same conductivity or Seebeck coefficient. Those are of the holes alone, and count the undoped crystal's own among them.", "The values without an axis are for grains of all orientations side by side.", "While one sign of carrier conducts, the coefficient depends on how the relaxation time changes with energy, and not on its length. The second set of values has scattering in proportion to the density of states, which in doped crystals missed measurements by more, nearly always falling short, and sometimes had the wrong sign. Among undoped semimetals it had the measured sign in CoSi, NbP, NbAs, TaAs and ScAs, but on r²SCAN's bands not in Fe₂VAl.", "Doping only moves the Fermi level in the static crystal's bands, which is crude at 10²¹ per cm³. Phonon drag and polarons are left out, and whether the crystal can be so doped or so heated isn't calculated."], "caution": "Some of these results are doubtful; see the notes after them.", "structure": {"origin_choice": 2, "cell": {"a": 4.873, "b": 5.999, "c": 5.326}, "sites": [["Ag", "2a", 0.25, 0.25, 0.1734], ["Ag", "4e", 0.25, 0.0016, 0.6537], ["Sb", "2b", 0.25, 0.75, 0.1713]], "relaxed_in": "r²SCAN", "starting_structure": "a measured one from the Crystallography Open Database"}, "values": {"seebeck_coefficient_microvolt_per_K": null}, "ground_state": {"method": "r²SCAN", "program": "dft", "energy_above_hull_meV_per_atom": 44, "magnetic_order": "none"}, "notes_on_the_results": {"notes": ["The interpolation misses further points by about 20 meV, which is more than our check allows. So the figures are only a guide, and aren't counted as this crystal's values.", "The undoped crystal's own electrons and holes change the coefficient by 10 μV/K or more up to 10²¹ per cm³ at 300 K, up to 10²¹ at 600 K and up to 10²¹ at 900 K, and the second set's often at heavier doping and lower temperature too. Those values, of which some even have their sign reversed, hang on the overlap, and on giving electrons and holes the same relaxation time. r²SCAN can close a real gap.", "The bands have an overlap of 0.66 eV, against an overlap of 0.70 eV without spin–orbit coupling. A narrow gap or an overlap can change much with the method, and these results with it.", "Within 0.3 eV of their top, the valence bands have maxima at a point near k = (0, 0.18, 0.25) (4 valleys). Here k is in the reciprocal axes of the conventional cell. Valleys with a barrier of under 15 meV between them count as one.", "BoltzTraP2 interpolated the bands from 814 k-points that symmetry leaves distinct, and misses further points in and around the overlap by about 20 meV.", "If the real crystal has a gap, even HSE06 may leave it too narrow or closed, since the structure was relaxed without one, which can move the bonds that set it.", "The undoped values hang on the overlap, and the coefficient above all on the assumption that electrons and holes have the same relaxation time. At 300 and 900 K the two sets disagree even in its sign, so the bands alone don't settle it.", "The highest power factor is sought among the dopings of 10¹⁷ to 10²¹ per cm³ that give the coefficient the carriers' own sign, and leave the Fermi level within 0.5 eV of the overlap. At 300, 600 and 900 K it is still rising at one of those limits. At 300, 600 and 900 K its coefficient is under 100 μV/K in size, so the carriers' own conduction of heat would leave a poor thermoelectric."]}, "run_times": {"this_property": ["r²SCAN+SOC single point with band energies, 5 runs (8 atoms, 336 k-points): from 23 s (bands at 54 k-points) to 62 s (bands at 253 k-points) on 16 vCPUs (AMD EPYC), summing to 3.6 min.", "BoltzTraP2, band interpolation and Boltzmann transport (8 atoms, 7 bands, 814 irreducible k-points): 33 s on 4 vCPUs (AMD EPYC).", "BoltzTraP2, band interpolation and search for valleys (8 atoms, 7 bands, 814 irreducible k-points): 29 s on 4 vCPUs (AMD EPYC).", "Together these used 61 vCPU-minutes."]}}